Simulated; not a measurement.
{"formula": "Ti2Pt2GaBi", "space_group": "I-42d", "property": "surface energy and band edges", "of": {"face": "(1 1 2)", "terminations": ["Ti, with Ti at 0.10 Å and Pt at 0.87 Å beneath it as cut", "GaBi, with Pt at 0.82 Å beneath it as cut"]}, "method": {"name": "r²SCAN on a slab, with HSE06 for the band edges that are marked so", "program": "dft", "known_error": "In our tests on ten faces, ionisation energies were on average 0.4 eV off in HSE06 and 0.8 in r²SCAN, and up to 1.1 and 1.7 too low (MgO), and seven faces' affinities 0.3 and 0.4 eV off on average, and up to 0.9 and 1.2; the surface energy is untested."}, "notes": ["The band edges given are the crystal's own.", "The surface stress is rough: in our test on one face of a metal, it went from 0.8 to 1.9 N/m with the mesh and the thickness.", "The cut breaks 9.1 Ti–Bi (3.08 to 3.16 Å), 9.1 Ti–Ga (2.98 to 3.08 Å), 3.0 Pt–Bi (2.74 Å), 3.0 Pt–Ga (2.60 Å) and 3.0 Ti–Pt (2.54 Å) bonds per nm², besides 3.0 Ti–Pt (2.79 Å) contacts, for the two new faces together.", "The slab's two sides differ, so its energy and stress are their means, and any pair of numbers is in the order of the terminations.", "The slab is bare and stoichiometric. A learned potential (PET-OMat) chose its cut and starting positions, from which r²SCAN relaxed it, with its middle held. A reconstruction may have been missed.", "The remaining notes are on the crystal's structure and ground state.", "In an intermetallic compound, boride, carbide or silicide of a transition metal, the gap in r²SCAN can be too wide as well as too narrow.", "With spin–orbit coupling a gap in r²SCAN is usually too narrow, so it needn't be nearer the real one than the gap without."], "caution": "Some of these results are doubtful; see the notes after them.", "values": {"mean_surface_energy_J_per_m2": 1.43, "ionisation_energy_eV": [3.89, 4.91], "electron_affinity_eV": [2.99, 4.01], "ionisation_energy_hse06_eV": [4.18, 5.05], "electron_affinity_hse06_eV": [2.97, 3.84], "work_function_eV": [3.67, 4.69], "mean_tensile_surface_stress_averaged_over_directions_N_per_m": 0.6, "outer_atoms_move_out_from_slab_middle_A": [{"Ti": -0.24}, {"Ga": -0.5, "Bi": 0.15}]}, "structure": {"cell": {"a": 6.167, "c": 12.265}, "sites": [["Ti", "8c", 0, 0, 0.2428], ["Pt", "8d", 0.2298, 0.25, 0.125], ["Ga", "4a", 0, 0, 0], ["Bi", "4b", 0, 0, 0.5]], "relaxed_in": "r²SCAN", "starting_structure": "a calculated one from the Open Quantum Materials Database", "slab": {"atoms": 60, "thickness_A": 17.8, "surface_cell": {"a": 7.53, "b": 8.72, "gamma": 90.0}}}, "ground_state": {"method": "r²SCAN", "program": "dft", "energy_above_hull_meV_per_atom": 0, "magnetic_order": "none"}, "notes_on_the_results": {"notes": ["The slab has no gap, because its faces have states of their own or charge passes between them. Moments or a larger reconstruction could open a gap and lower the energy.", "HSE06 was run on a mesh that is coarse for a slab with no gap, so its band edges are less sure.", "The values leave out spin–orbit coupling, which takes the crystal's gap from 0.90 to 0.80 eV, and can move both band edges.", "Another cut of this face gives 1.59 J/m², as the mean of its two sides."]}, "run_times": {"this_property": ["The learned potential PET-OMat, first guess at the structure, which DFT may not use (12 atoms): 11 s on 4 vCPUs (AMD EPYC).", "The learned potential PET-OMat, screening and relaxations of candidate slabs, 3 runs (at most 128 atoms): from 42 s (1 face) to 4.4 min (12 faces) on 16 vCPUs (Intel Xeon), summing to 5.8 min.", "r²SCAN single point, 22 runs: from 22 s (36 atoms, 20 k-points, cell with vacuum) to 8.4 min (60 atoms, 56 k-points, cell with vacuum) on 16 vCPUs, summing to 47 min.", "r²SCAN single point, 5 runs: from 57 s (24 atoms, 16 k-points, cell with vacuum) to 3.0 min (24 atoms, 105 k-points) on 4 vCPUs (Intel Xeon), summing to 7.8 min.", "r²SCAN relaxation in a fixed cell, 13 runs (cell with vacuum): from 35 s (24 atoms, 12 k-points, 5 steps) to 4.5 min (72 atoms, 8 k-points, 5 steps) on 16 vCPUs, summing to 23 min.", "HSE06 single point with band energies (12 atoms, 75 k-points, bands at 1 k-point): 27 s on 16 vCPUs (AMD EPYC).", "r²SCAN single point with band energies (12 atoms, 75 k-points, bands at 1 k-point): 19 s on 4 vCPUs (Intel Xeon).", "r²SCAN single point with band energies, 4 runs (cell with vacuum): from 69 s (36 atoms, 81 k-points, bands at 16 k-points) to 5.7 min (60 atoms, 56 k-points, bands at 20 k-points) on 16 vCPUs, summing to 12 min.", "HSE06 single point, 5 runs (cell with vacuum): from 1.9 min to 6.4 min (both of those: 36 atoms, 9 k-points) on 16 vCPUs, summing to 20 min.", "Together these used 29 vCPU-hours.", "These runs were for 5 cuts of its faces together."]}}